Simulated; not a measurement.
{"formula": "RbCrUO6", "space_group": "P2_1/c", "property": "magnetic ground state among collinear orders", "method": {"name": "r²SCAN+U (U = 1 eV on Cr and 1 eV on uranium)", "program": "dft", "known_error": "On oxides and halides with a U in our tests, it told rightly whether a magnet has a net moment or is an antiferromagnet in 158 of 184, missed measured ordered moments by 0.3 μB on average, and gave an order to 10 of 11 that really have none."}, "notes": ["The moments are spins alone, and a site's is that within a sphere whose radius is about 0.4 of its atom's shortest bond.", "A label such as O1 counts that element's sites, in the structure's order.", "The values with spin–orbit coupling rest on a further run, with no atom moved and the spins started along c. All the others leave it out.", "In our tests on oxides, the gap in r²SCAN with a U missed measured ones by 0.5 eV on average, and was about as often too wide as too narrow.", "With spin–orbit coupling a gap in r²SCAN+U is usually too narrow, so it needn't be nearer the real one than the gap without."], "caution": "Some of these results are doubtful; see the notes after them.", "structure": {"cell": {"a": 6.979, "b": 8.331, "c": 10.511, "beta": 105.92}, "sites": [["Rb", "4e", 0.0394, 0.2364, 0.3617], ["Cr", "4e", 0.3849, 0.8578, 0.4441], ["U", "4e", 0.4863, 0.0199, 0.1774], ["O", "4e", 0.1552, 0.6306, 0.9331], ["O", "4e", 0.2221, 0.0617, 0.1204], ["O", "4e", 0.2503, 0.0219, 0.7614], ["O", "4e", 0.4178, 0.7092, 0.7865], ["O", "4e", 0.4592, 0.0611, 0.3957], ["O", "4e", 0.4705, 0.6592, 0.5068]], "relaxed_in": "r²SCAN+U (U = 1 eV on Cr and 1 eV on uranium)", "starting_structure": "a measured one from the Crystallography Open Database"}, "values": {"magnetic_order": "antiferromagnetic", "kind_of_order_is_decided_in_this_method": true, "net_moment_μB_per_formula_unit": 0.0, "site_moments_μB": {"Cr": [0.8, -0.8], "O1": [0.12, -0.12]}, "with_spin_orbit": {"sizes_of_spin_moments_μB": {"Cr": 0.8}}, "without_it_on_the_same_k_points": {"sizes_of_spin_moments_μB": {"Cr": 0.8}}, "list_of_orders": [{"order": "spins opposed in none of the Cr–Cr pairs at 2.92 Å, all at 5.55 Å and all at 6.27 Å", "energy_meV_per_magnetic_atom": -1.8}, {"order": "the ground state's order (spins opposed in none of the Cr–Cr pairs at 2.92 Å, all at 5.55 Å and none at 6.27 Å)", "energy_meV_per_magnetic_atom": -1.8}, {"order": "spins opposed in none of the Cr–Cr pairs at 2.92 Å, half at 5.55 Å and none at 6.27 Å", "energy_meV_per_magnetic_atom": -0.4}, {"order": "spins opposed in none of the Cr–Cr pairs at 2.92 Å, half at 5.55 Å and all at 6.27 Å", "energy_meV_per_magnetic_atom": -0.4}, {"order": "parallel spins", "energy_meV_per_magnetic_atom": 0}, {"order": "spins opposed in all of the Cr–Cr pairs at 2.92 Å, none at 5.55 Å and none at 6.27 Å", "energy_meV_per_magnetic_atom": 10.0}]}, "ground_state": {"method": "r²SCAN+U", "program": "dft", "energy_above_hull_meV_per_atom": 0}, "notes_on_the_results": {"notes": ["By their coarse meshes of k-points, the list's energies can be several meV off.", "One compound that might be among its lowest competing phases, Rb₂Cr₂U₂O₁₇ (space group P2_1/c, with 92 atoms in its primitive cell), went uncalculated, so the energy above the hull may be too low.", "Spins are parallel out to 2.92 Å, and opposed in all of the Cr–Cr pairs at 5.55 Å and in none at 6.20 Å. The spins form (010) layers 1.8 to 2.4 Å apart, two up and two down.", "This is the lowest state found from 14 collinear starts. The list's distances and energies, per Cr, are from rougher runs with fewer k-points, on the structure relaxed from parallel spins. With the full k-points, and relaxed only where that promised a gain, this state lies 1.8 meV per Cr below parallel spins. Relaxing this order promised next to no gain, so its structure is the one to which the parallel start relaxed. The list leaves out further states, from 0.0 up.", "The electrons with a U may settle in several states, and this is the lowest that a search found in this cell.", "The ground state's band edges weren't searched for again with spin–orbit coupling, so its gap with that may be too wide."]}}